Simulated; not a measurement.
{"formula": "YZr3Zn4", "space_group": "R-3m", "property": "electric field gradients and quadrupole couplings", "method": {"name": "r²SCAN", "program": "dft", "known_error": "In our tests on 74 crystals, 83 quadrupole couplings of various elements lay typically 10% from the measured ones, and within 25% four times in five, though small ones can be far off."}, "notes": ["The gradients are for atoms at rest. Vzz is the tensor's principal value of largest size. A coupling is the size of eQVzz/h, for the isotope's tabulated quadrupole moment Q (Stone, IAEA, INDC(NDS)-0833, 2021). A site's number counts its element's sites in the structure's order."], "caution": "Some of these results are doubtful; see the notes after them.", "structure": {"cell": {"a": 4.776, "c": 23.426}, "sites": [["Y", "3a", 0, 0, 0], ["Zr", "3b", 0, 0, 0.5], ["Zr", "6c", 0, 0, 0.247], ["Zn", "6c", 0, 0, 0.1256], ["Zn", "6c", 0, 0, 0.3764]], "relaxed_in": "r²SCAN", "starting_structure": "a calculated one from the Alexandria database"}, "values": {"sites": {"Y": {"Vzz_1e21_V_per_m2": 1.26, "asymmetry": 0.0}, "Zr1": {"Vzz_1e21_V_per_m2": -1.18, "asymmetry": 0.0, "isotope": "91Zr", "quadrupole_coupling_size_MHz": 5.03, "highest_NQR_line_MHz": 1.51}, "Zr2": {"Vzz_1e21_V_per_m2": 0.19, "asymmetry": 0.0, "isotope": "91Zr", "quadrupole_coupling_size_MHz": 0.826, "highest_NQR_line_MHz": 0.248}, "Zn1": {"Vzz_1e21_V_per_m2": 1.47, "asymmetry": 0.0, "Vzz_axis": "along c (along its bonds to Y and Zr)", "isotope": "67Zn", "quadrupole_coupling_size_MHz": 4.35, "highest_NQR_line_MHz": 1.3}, "Zn2": {"Vzz_1e21_V_per_m2": -1.49, "asymmetry": 0.0, "Vzz_axis": "along c (towards a neighbouring Zr)", "isotope": "67Zn", "quadrupole_coupling_size_MHz": 4.39, "highest_NQR_line_MHz": 1.32}}}, "ground_state": {"method": "r²SCAN", "program": "dft", "energy_above_hull_meV_per_atom": 48, "magnetic_order": "none"}, "notes_on_the_results": {"notes": ["At Y, Zr1 and Zr2, a coarser mesh of k-points may change the gradient by up to a quarter, or by 0.04 × 10²¹ V/m² where it is small."]}, "run_times": {"this_property": ["r²SCAN single point with electric field gradients, 2 runs (8 atoms): 9 s (1,323 k-points) and 15 s (2,916 k-points) on 16 vCPUs (AMD EPYC)."]}}